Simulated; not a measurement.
{"formula": "V4Mo3Ir", "space_group": "P4/mmm", "property": "Bader charges", "method": {"name": "r²SCAN, with Bader's analysis of the density", "program": "our DFT code", "known_error": "In our tests on over 100 crystals, our DFT code's and VASP's mean charges of an element differed by 0.01 e in the median, and by about 0.3 e at most, in perchlorates, where our DFT code's match a calculation with all the electrons."}, "notes": ["Sites are numbered by element in the order of the structure's list, and are given only where an element's atoms differ by 0.05 e or more.", "A Bader charge is not an oxidation state: in a salt it's usually smaller, and in an alloy it also counts how the atoms share the space.", "Our own script averages the atoms' charges, and gives any maximum of the density on a bond between two like atoms of a non-metal or metalloid to those atoms.", "Electrons between the atoms, as in an electride, count as an atom's unless the density has a maximum there.", "The values leave out spin–orbit coupling."], "values": {"mean_charges_e": {"V": 0.84, "Mo": -0.47, "Ir": -1.97}, "charges_of_unlike_sites_e": {"Mo1": -0.62, "Mo2": -0.26, "Mo3": -0.52}, "mean_basin_volumes_Å3": {"V": 10.1, "Mo": 17.0, "Ir": 21.4}}, "structure": {"cell": {"a": 4.3, "c": 6.096}, "sites": [["V", "4i", 0, 0.5, 0.2484], ["Mo", "1a", 0, 0, 0], ["Mo", "1b", 0, 0, 0.5], ["Mo", "1c", 0.5, 0.5, 0], ["Ir", "1d", 0.5, 0.5, 0.5]], "relaxed_in": "r²SCAN", "starting_structure": "a calculated one from the Alexandria database"}, "ground_state": {"method": "r²SCAN", "program": "our DFT code", "energy_above_hull_meV_per_atom": 18, "magnetic_order": "none"}, "run_times": {"this_property": ["Our DFT code, r²SCAN single point with Bader charges (8 atoms, 768 k-points): 34 s on 4 vCPUs (AMD EPYC)."]}}